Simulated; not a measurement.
{"formula": "Ca5Ag3", "space_group": "P6_3/mcm", "property": "orbital make-up of the electronic states", "method": {"name": "r²SCAN, with Löwdin's projections of the states", "program": "our DFT code", "known_error": "In our tests on 61 crystals, our DFT code and VASP agreed within 0.05 eV on a centre and 1 point on a share nine times in ten, but another choice of orbitals often changes a share by 10 to 60% of itself, and typically moves a centre by 0.1 eV, or by 0.3 for an early metal's d and 0.7 for a metal's p."}, "notes": ["Our DFT code projects the states on free atoms' orbitals, made orthogonal by Löwdin's method, and our own script averages over energy, so counts and shares are approximate.", "A shell's centre is the mean energy of the middle 80% of its filled states, over all its element's atoms, and its marks are the means around their 10% and 90% points. Its count includes its share of the bonds, so a formally empty shell has one too.", "Energies are from the Fermi level, and states are counted down to −12 eV. A shell may have gaps between its marks, so its centre is a mean and needn't be a level. Weight in a distant band can pull a mark far out, and the centre too.", "Densities of states are of both spins, and are converged to about 5%, except beside narrow peaks and in dips. Those at the Fermi level are averaged over about 0.1 eV, so beside a steep edge they take in its tail.", "The empty d shell of Ca is projected on for the shares, and not for the counts.", "The d shell of Ca is wide enough to take in part of the neighbours' states, so its weight at the Fermi level can be too high."], "caution": "Some of these results are doubtful; see the notes after them.", "values": {"filled_shells": {"Ag 4d": {"electrons_per_atom": 9.9, "centre_eV": -5.09, "lower_mark_eV": -5.2, "upper_mark_eV": -4.9}}, "states_at_the_fermi_level_per_eV_per_atom": 0.61, "mean_states_per_eV_per_atom_in_ranges_from_the_fermi_level": {"−1.5 to 0 eV": 0.46, "−0.3 to 0 eV": 0.56, "0 to 0.3 eV": 0.79, "0 to 1.5 eV": 1.03}, "shares_at_the_fermi_level_percent": {"Ca 3d": 50, "Ag 4d": 2, "the rest": 49}, "states_at_the_fermi_level_per_eV_per_atom_of_its_element": {"Ca 3d": 0.49, "Ag 4d": 0.024}}, "structure": {"cell": {"a": 9.045, "c": 6.703}, "sites": [["Ca", "4d", "1/3", "2/3", 0], ["Ca", "6g", 0.255, 0, 0.25], ["Ag", "6g", 0.606, 0, 0.25]], "relaxed_in": "r²SCAN", "starting_structure": "a calculated one from the Alexandria database"}, "ground_state": {"method": "r²SCAN", "program": "our DFT code", "energy_above_hull_meV_per_atom": 34, "magnetic_order": "none"}, "notes_on_the_results": {"notes": ["Within 1.5 eV of the Fermi level the density of states, per eV and atom and averaged over about 0.1 eV, is highest (1.37) at +1.20 eV. Within 1.5 eV of the Fermi level it is lowest (0.41) at −0.95 eV.", "The rest of the states lies in shells that aren't named, such as most elements' outer s, or in no orbital, as between the atoms. At the Fermi level it is so large that the named shells are a poor description. Most metals' empty p shells aren't projected on, so their neighbours' counts and shares take in part of that weight.", "The remaining notes are on the crystal's structure and ground state.", "The crystal lies 34 meV per atom above another structure of this formula, a measured one (COD 1509954) in space group I4/mcm."]}, "run_times": {"this_property": ["Our DFT code, r²SCAN single point with density of states, 2 runs (16 atoms, 150 k-points, 810-point k-mesh for the density of states): 46 to 50 s each on 16 vCPUs (Intel Xeon).", "Of these, the runs added for the analysis of the shells (methods run: r²SCAN) used 12 vCPU-minutes.", "Of these, the runs added for the analysis of the Fermi level (methods run: r²SCAN) used 13 vCPU-minutes.", "A calculation may also rest on runs that weren't added for it."]}}